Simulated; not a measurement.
{"formula": "Sc2PtZn", "space_group": "Fm-3m", "property": "relaxed structure and formation energy", "method": {"name": "r²SCAN", "program": "dft", "known_error": "On alloys and other crystals with few anions or none in our tests, it missed measured formation enthalpies by 0.05 eV per atom and volumes by 1.5% on average. Its competing phases and elements may have used any of our builds. Put on one zero, their energies agreed within 0.13 meV per atom in nine of ten, but about one magnetic run in fifty ended in another state."}, "notes": ["A learned potential took the relaxation's first steps, and DFT finished it. No distortion of lower symmetry was looked for, except any that an order of spins or orbitals brings, so the crystal may be unstable against one.", "The values with spin–orbit coupling rest on a further run, with no atom moved. All the others leave it out.", "The hull is built from a list of measured and predicted phases of these elements, in the same method. Most of those were relaxed by a learned potential and then loosely by DFT, which in a few left the potential's cell as it was.", "In our tests the cohesive energies of 22 transition metals missed by 0.4 eV per atom on average, and a compound carries its elements' errors in proportion.", "The states at the Fermi level are averaged over about 0.1 eV.", "The formation energy is relative to hcp Sc (ferromagnetic in r²SCAN, unlike the real metal; the moments lower that metal by about 40 meV per Sc atom), fcc Pt and hcp Zn.", "Our list of phases has no other structure of this formula, so none was compared.", "The relaxed crystal is itself among the listed phases, one from the Materials Project."], "structure": {"cell": {"a": 6.596}, "sites": [["Sc", "8c", 0.25, 0.25, 0.25], ["Pt", "4a", 0, 0, 0], ["Zn", "4b", 0.5, 0.5, 0.5]], "relaxed_in": "r²SCAN", "before_relaxation": {"source": "a calculated one from the Open Quantum Materials Database", "space_group": "Fm-3m", "cell": {"a": 6.631}, "sites": [["Sc", "8c", 0.25, 0.25, 0.25], ["Pt", "4a", 0, 0, 0], ["Zn", "4b", 0.5, 0.5, 0.5]]}}, "values": {"formation_energy_eV_per_atom": -0.891, "energy_above_hull_meV_per_atom": 0, "cohesive_energy_eV_per_atom": 4.69, "band_gap_eV": 0.0, "states_at_fermi_level_per_eV_per_atom": 0.5, "unenhanced_sommerfeld_coefficient_mJ_per_K2_per_mol_of_atoms": 1.18, "density_g_per_cm3": 8.11, "volume_Å3_per_atom": 17.94, "magnetic_order": "none", "formation_energy_with_spin_orbit_eV_per_atom": -0.887, "band_gap_with_spin_orbit_eV": 0.0, "states_at_fermi_level_with_spin_orbit_per_eV_per_atom": 0.47, "dimensions_of_bonding": 3, "is_polar": false, "nearest_neighbours_Å": {"Sc–Pt": 2.86, "Sc–Zn": 2.86}, "neighbours": {"Sc": "4 Zn at 2.86 Å, 4 Pt at 2.86 Å and 6 Sc at 3.30 Å", "Pt": "8 Sc at 2.86 Å and 6 Zn at 3.30 Å", "Zn": "8 Sc at 2.86 Å and 6 Pt at 3.30 Å"}, "lowest_mixture_of_other_formulas": [{"formula": "Sc3PtZn2", "space_group": "P-3m1", "share_of_atoms": 0.5, "formation_energy_eV_per_atom": -0.74, "structure_is_from": "Alexandria"}, {"formula": "Sc3Pt2Zn", "space_group": "P-3m1", "share_of_atoms": 0.5, "formation_energy_eV_per_atom": -1.042, "structure_is_by_analogy": true}], "energy_above_that_mixture_meV_per_atom": -1}, "notes_on_the_results": {"notes": ["No lower state came from starting with parallel spins."]}, "run_times": {"relaxation_and_ground_state": ["The learned potential PET-MAD, first guess at the structure, which DFT may not use (4 atoms): 15 s on 4 vCPUs (AMD EPYC).", "r²SCAN single point, 4 runs (4 atoms): from 4 s (432 k-points, light settings) to 6 s (432 k-points, spin-polarised, light settings) on 4 vCPUs (AMD EPYC), summing to 20 s.", "r²SCAN relaxation, 2 runs (4 atoms, 4 steps): 7 s (8×8×8 k-mesh) and 12 s (14×14×14 k-mesh) on 4 vCPUs (AMD EPYC).", "r²SCAN single point with band energies (4 atoms, 9×9×9 k-mesh, bands at 108 k-points): 7 s on 4 vCPUs (AMD EPYC).", "r²SCAN single point with density of states (4 atoms, 2,000 k-points): 12 s on 4 vCPUs (AMD EPYC).", "r²SCAN+SOC single point with density of states (4 atoms, 2,000 k-points): 8 s on 16 vCPUs (AMD EPYC).", "Together these used 7.0 vCPU-minutes."]}}